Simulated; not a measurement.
{"formula": "Ti2Ga3", "space_group": "P4/m", "property": "surface energy and work function", "of": {"face": "(1 1 0)", "terminations": ["half a plane of Ga, with Ti at 0.16 Å beneath it as cut", "half a plane of Ga, with TiGa at 0.94 Å beneath it as cut"]}, "method": {"name": "r²SCAN on a slab", "program": "dft", "known_error": "In our r²SCAN tests, work functions were 0.2 eV too low on average and up to 0.7 (37 faces of 16 crystals), and five elements' mean surface energies within 21% of measurement; compounds' are untested."}, "notes": ["The surface stress is rough: in our test on one face of a metal, it went from 0.8 to 1.9 N/m with the mesh and the thickness.", "The cut leaves half of one plane on each side, and a face that ends in a whole plane can have very different values.", "The slab's two sides differ, so its energy and stress are their means, and any pair of numbers is in the order of the terminations.", "The slab is bare and stoichiometric. A learned potential (PET-OMat) chose its cut and starting positions, from which r²SCAN relaxed it, with its middle held. A reconstruction may have been missed, and no other thickness was tried."], "caution": "The crystal's structure or ground state is in some doubt; see the notes after the results.", "values": {"mean_surface_energy_J_per_m2": 1.71, "work_function_eV": [3.76, 4.3], "mean_tensile_surface_stress_averaged_over_directions_N_per_m": 1.7, "outer_atoms_move_out_from_slab_middle_A": [{"Ga": -0.16}, {"Ga": -0.08}]}, "structure": {"cell": {"a": 6.238, "c": 3.979}, "sites": [["Ti", "4j", 0.1962, 0.3728, 0], ["Ga", "1a", 0, 0, 0], ["Ga", "1d", 0.5, 0.5, 0.5], ["Ga", "4k", 0.1042, 0.6826, 0.5]], "relaxed_in": "r²SCAN", "starting_structure": "a measured one from the Crystallography Open Database", "slab": {"atoms": 60, "thickness_A": 13.2, "surface_cell": {"a": 7.96, "b": 8.82, "gamma": 90.0}}}, "ground_state": {"method": "r²SCAN", "program": "dft", "energy_above_hull_meV_per_atom": 0, "magnetic_order": "none"}, "notes_on_the_results": {"notes": ["The cut breaks 28.5 Ti–Ga (2.63 to 2.86 Å), 19.9 Ga–Ga (2.62 to 2.95 Å) and 8.5 Ti–Ti (2.90 to 2.92 Å) bonds per nm², for the two new faces together.", "Another cut of this face gives 1.67 J/m², as the mean of its two sides.", "The remaining notes are on the crystal's structure and ground state.", "Learned potentials relaxed some other structures of this formula and put them higher, and DFT didn't calculate them, so one may still be lower."]}, "run_times": {"this_property": ["The learned potential PET-OMat, first guess at the structure, which DFT may not use (10 atoms): 9 s on 4 vCPUs (Intel Xeon).", "The learned potential PET-OMat, screening and relaxations of candidate slabs, 3 runs (at most 112 atoms): from 52 s (1 face) to 3.3 min (14 faces) on 16 vCPUs (AMD EPYC), summing to 5.1 min.", "r²SCAN relaxation in a fixed cell, 5 runs (cell with vacuum): from 56 s (50 atoms, 20 k-points, 5 steps) to 2.4 min (60 atoms, 25 k-points, 6 steps) on 16 vCPUs, summing to 7.0 min.", "r²SCAN single point (50 atoms, 48 k-points, cell with vacuum): 5 s on one H100 GPU.", "r²SCAN single point, 4 runs: from 51 s (10 atoms, 1,470 k-points) to 2.5 min (30 atoms, 98 k-points, cell with vacuum) on 4 vCPUs (Intel Xeon), summing to 7.7 min.", "r²SCAN single point, 5 runs: from 33 s (10 atoms, 1,386 k-points) to 2.1 min (60 atoms, 49 k-points, cell with vacuum) on 16 vCPUs (AMD EPYC), summing to 6.1 min.", "Together these used 5.4 vCPU-hours and 5 s of an H100.", "These runs were for 5 cuts of its faces together."]}}